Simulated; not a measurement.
{"formula": "FeSb2O4", "space_group": "P4_2/mbc", "property": "band gap and magnetic moments under pressure", "method": {"name": "r²SCAN+U (U = 2.5 eV on Fe), from cells of slightly less and more volume with the shape and atoms relaxed, at 0 K", "program": "dft", "known_error": "In our tests of r²SCAN on nine mostly stiff crystals without moments, the gap's dE/d ln V was on average 1.0 eV from the measured one and its dE/dP 7 meV per GPa, though a soft crystal's error per GPa can be many times that, and those tests say nothing of a magnet's slopes."}, "notes": ["The slopes leave out spin–orbit coupling, which can change them.", "The remaining notes are on the crystal's structure and ground state.", "In our tests on oxides, the gap in r²SCAN with a U missed measured ones by 0.5 eV on average, and was about as often too wide as too narrow.", "r²SCAN+U can choose the wrong magnetic order, or give one to a crystal that really has none."], "caution": "Some of these results are doubtful; see the notes after them.", "structure": {"cell": {"a": 8.694, "c": 5.916}, "sites": [["Fe", "4d", 0, 0.5, 0.25], ["Sb", "8h", 0.1661, 0.1768, 0], ["O", "8g", 0.1793, 0.6793, 0.25], ["O", "8h", 0.1398, 0.3987, 0]], "relaxed_in": "r²SCAN+U (U = 2.5 eV on Fe)", "starting_structure": "a measured one from the Crystallography Open Database"}, "values": {"gap_slope_with_pressure_meV_per_GPa": -94.6, "gap_slope_with_log_volume_eV": 5.11, "least_direct_gap_slope_with_log_volume_eV": 5.11, "log_moment_slope_with_log_volume": 0.05, "hydrostatic_bulk_modulus_GPa": 54.1}, "measured": ["Measured: bulk modulus 49 GPa (298 K, high-pressure X-ray powder diffraction)."], "ground_state": {"method": "r²SCAN+U", "program": "dft", "energy_above_hull_meV_per_atom": 0, "band_gap_eV": 1.6, "band_gap_with_spin_orbit_eV": 1.58, "magnetic_order": "antiferromagnetic"}, "notes_on_the_results": {"notes": ["With 2% less and more volume (steps of 0.02 in ln V), and the shape and atoms relaxed, in the same magnetic order, the pressure changes by +1.13 and −1.03 GPa, which is a bulk modulus of 54.1 GPa. Each 1% of volume changes a by 0.38% and c by 0.24%.", "The r²SCAN+U gap changes by −103 meV when squeezed and by +102 meV when stretched, so dE/d ln V is 5.11 eV and dE/dP is −94.6 meV per GPa.", "The gap stays direct, so the least direct gap has nearly the same slope.", "The integral of the spin density's size, which is 0.55 μB per atom, changes by −0.10% when squeezed and by +0.09% when stretched, so d ln m/d ln V is 0.05.", "Its elastic constants didn't settle whether the structure is mechanically stable, and these results are for it with its symmetry kept."]}, "run_times": {"this_property": ["r²SCAN+U relaxation in a fixed cell, 5 runs (28 atoms, 90 k-points, spin-polarised): from 51 s (2 steps) to 1.9 min (5 steps) on 16 vCPUs (AMD EPYC), summing to 7.3 min.", "r²SCAN+U single point with band energies, 3 runs (28 atoms, 90 k-points, bands at 30 k-points, spin-polarised): 36 to 79 s each on 16 vCPUs (AMD EPYC), summing to 2.6 min.", "Together these used 2.7 vCPU-hours."]}}